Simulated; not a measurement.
{"formula": "Mg5ZnO6", "space_group": "C2/m", "property": "point defect", "of": {"defect": "Mg on Zn's site"}, "method": {"name": "HSE06 supercell at one k-point, with the atoms held where r²SCAN left them after a search in PBEsol, and corrected for its size", "program": "VASP 6.6.1, with our DFT code for the band gap and the permittivities, and pydefect 0.10.1 for the correction"}, "notes": ["Charges from +2 to −2 were calculated, in a supercell of 96 atoms whose images lie 10.3 Å apart. There, at one mean-value k-point, away from Γ, VASP relaxed 16 defect structures with PBEsol, and then, with r²SCAN, the best at each charge that the defect held. A relaxation stops, often at its first step in the second functional, once it is predicted to gain under 4 meV more in the first or 8 meV in the second, and that gain is counted. One that runs out of steps may have up to 50 meV left. The size correction (after Kumagai and Oba) uses a static permittivity of 11.3 to 11.4 by axis.", "An electron that might trap itself beside it wasn't sought. Only the nearest neighbours are listed, so longer bonds may be left out.", "The remaining notes are on the crystal's structure and ground state.", "The gap in r²SCAN is typically 20 to 30% too narrow, by our tests."], "caution": "Some of these results are doubtful; see the notes after them.", "structure": {"cell": {"a": 5.164, "b": 8.94, "c": 5.163, "beta": 109.51}, "sites": [["Mg", "2a", 0, 0, 0], ["Mg", "4g", 0, 0.3346, 0], ["Mg", "4h", 0, 0.1669, 0.5], ["Zn", "2d", 0, 0.5, 0.5], ["O", "4i", 0.2467, 0, 0.7535], ["O", "8j", 0.2472, 0.1687, 0.2479]], "relaxed_in": "r²SCAN", "starting_structure": "a calculated one from the Alexandria database"}, "values": {"host_band_gap_eV": 5.5, "stable_charges": [0], "further_charges_may_be_stable": true, "transition_levels": []}, "ground_state": {"method": "r²SCAN", "program": "our DFT code", "energy_above_hull_meV_per_atom": 15, "magnetic_order": "none"}, "notes_on_the_results": {"notes": ["VASP then ran HSE06 on two of the defect's structures and on the perfect cell, with the atoms held. Those are the states that were stable in r²SCAN or might become so, and the hybrid hasn't tested any other charge. The valence-band top is the perfect cell's highest level, moved by r²SCAN's step from its k-point to the true top, and the gap of 5.5 eV is HSE06's by our DFT code.", "The study in r²SCAN has these doubts. A hole traps itself beside it by 0.02 eV, and in the perfect crystal by 0.55 eV, so the defect hardly binds it, and the energy and levels at a charge of +1 aren't counted. The hybrid ran only on its structures, so a level beside a charge of +1 isn't settled here either.", "The defect is neutral at every Fermi level, with no level found in the gap. No positive state was found to be stable in the gap (though the crossing (+1/0) lies only 0.47 eV inside the valence band). No negative state was found to be stable in the gap.", "Counting from the valence-band top, the study from r²SCAN's energies, in the same gap, has (+1/0) at 0.02 eV. That study's energy at a charge of +1 isn't plain r²SCAN's, whose self-interaction tends to spread a carrier. The trapped hole's energy is taken from its orbital, as calculated in the same structure without that carrier. Not all of that study's levels are settled.", "At a charge of 0, it has 6 O at 2.11 Å, where Zn had 6 O at 2.13 Å.", "HSE06 often makes so wide a gap too narrow, by a few tenths of an eV or, in the widest, by over 2 eV, so levels may lie further from one edge or both than is given, and one just inside the true gap may be missed."], "on_the_method": {"known_error": "This sort of defect wasn't checked systematically, but donors' levels deeper than 0.1 eV were 0.3 eV from measured ones on average, and anion vacancies' 0.5 eV."}}, "run_times": {"this_property": ["Our DFT code, r²SCAN single point (12 atoms, 84 k-points): 6 s on 4 vCPUs (AMD EPYC).", "Our DFT code, HSE06 single point with band energies (12 atoms, 60 k-points, bands at 2 k-points): 35 s on 16 vCPUs (AMD EPYC).", "Our DFT code, r²SCAN single point with band energies (12 atoms, 192 k-points, bands at 4 k-points): 11 s on 4 vCPUs (AMD EPYC).", "Our DFT code, r²SCAN DFPT Γ-point phonons, permittivity and Born charges with their ground state (12 atoms, 84 k-points, further k-points of its own for the field's response): 22 s on 16 vCPUs (AMD EPYC).", "pydefect, finite-size charge corrections, 19 runs: 2 to 3 s each on 4 vCPUs, summing to 39 s.", "Its runs, timed or not, include those on the perfect crystal, and the semilocal search for the defect's structures."]}}